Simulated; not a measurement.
{"formula": "Sc2CoNi2", "space_group": "Immm", "property": "electric field gradients and quadrupole couplings", "method": {"name": "r²SCAN", "program": "our DFT code", "known_error": "In our tests on 74 crystals, none a known magnet or with a U, 83 quadrupole couplings lay typically 10% from the measured ones, but small ones can be far off, and in four salts with nearly degenerate d orbitals Fe's Mössbauer splittings were mostly 1.6 to 3 times too large."}, "notes": ["The gradients are for atoms at rest. Vzz is the tensor's principal value of largest size. A coupling is the size of eQVzz/h, for the isotope's tabulated quadrupole moment Q (Stone, IAEA, INDC(NDS)-0833, 2021).", "The gradient at Ni is less sure than the known error says. In our repeats of gradients over 0.3 × 10²¹ V/m² that passed our other checks, our DFT code's and VASP's sizes differed by over a quarter at 17 of 48 sites of Ni and 12 of 44 of Ir, against 4% of all others.", "The gradients are those of the magnetic state, whose order, uneven filling of the orbitals or slight distortion can give a site a gradient or an asymmetry that the structure's symmetry forbids. Where it makes a site's atoms differ, the largest is given. An NQR line leaves out the hyperfine field of that order, which would split it.", "The remaining notes are on the crystal's structure and ground state.", "r²SCAN puts the magnetic metals Cr, Fe and Co too low in energy beside many of their compounds, so one that has been made can seem unstable, most of all where that element is among its competing phases.", "r²SCAN can give a metal moments that are too large, or that the real one lacks, and can choose the wrong order."], "caution": "Some of these results are doubtful; see the notes after them.", "structure": {"cell": {"a": 4.002, "b": 4.891, "c": 7.793}, "sites": [["Sc", "4i", 0, 0, 0.3028], ["Co", "2b", 0, 0.5, 0.5], ["Ni", "4g", 0, 0.2562, 0]], "relaxed_in": "r²SCAN", "starting_structure": "a calculated one from the Alexandria database"}, "values": {"sites": {"Sc": {"Vzz_1e21_V_per_m2": -2.96, "asymmetry": 0.3, "Vzz_axis": "along c", "isotope": "45Sc", "quadrupole_coupling_size_MHz": 15.8, "highest_NQR_line_MHz": 3.35}, "Co": {"Vzz_1e21_V_per_m2": 2.21, "asymmetry": 0.71, "isotope": "59Co", "quadrupole_coupling_size_MHz": 22.5, "highest_NQR_line_MHz": 4.56}, "Ni": {"Vzz_1e21_V_per_m2": -3.85, "asymmetry": 0.86, "isotope": "61Ni", "quadrupole_coupling_size_MHz": 15.1, "highest_NQR_line_MHz": 8.41}}}, "ground_state": {"method": "r²SCAN", "program": "our DFT code", "energy_above_hull_meV_per_atom": 85, "magnetic_order": "antiferromagnetic"}, "repeats": [{"of": "a calculation of field gradients", "report": ["Electric field gradients at Sc, by VASP in r²SCAN, for the crystal at rest. Vzz is the tensor's principal value of largest size, in 10²¹ V/m², and η its asymmetry. C_Q is the size of eQVzz/h, for ⁴⁵Sc, which has spin 7/2 and Q = −220 mb. Every atom is held where it was in our DFT code's calculation of the field gradients.", "Sc: Vzz = −3.07 along c and η = 0.29, so ⁴⁵Sc has C_Q = 16.3 MHz and its highest NQR line at 3.47 MHz.", "Vzz at other sites: Co +2.43, Ni −3.88 (with η = 0.98, so of unsure sign).", "In our tests in r²SCAN, gradients of over 10²¹ V/m² differed between the two codes by 2.5% in the median, and by 14% or more at one site in ten.", "The number of sites follows from the structure, which the repeat holds, so it isn't checked."]}], "notes_on_the_results": {"notes": ["At Co and Ni, a coarser mesh of k-points may change the gradient by up to a quarter, or by 0.04 × 10²¹ V/m² where it is small.", "Where the asymmetry is near 1, Vzz's sign and axis say little."]}, "run_times": {"this_property": ["Our DFT code, r²SCAN single point with electric field gradients, 2 runs (20 atoms, spin-polarised): 2.0 min (324 k-points) and 2.7 min (594 k-points) on 16 vCPUs (Intel Xeon)."]}}